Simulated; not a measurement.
{"formula": "K2Y2PaSe6", "space_group": "C2/m", "property": "orbital make-up of the electronic states", "method": {"name": "r²SCAN+rVV10, with Löwdin's projections of the states", "program": "our DFT code", "known_error": "In our tests on 61 crystals, our DFT code and VASP agreed within 0.05 eV on a centre and 1 point on a share nine times in ten, but another choice of orbitals often changes a share by 10 to 60% of itself, and typically moves a centre by 0.1 eV, or by 0.3 for an early metal's d and 0.7 for a metal's p."}, "notes": ["Our DFT code projects the states on free atoms' orbitals, made orthogonal by Löwdin's method, and our own script averages over energy, so counts and shares are approximate.", "A shell's centre is the mean energy of the middle 80% of its filled states, over all its element's atoms, and its marks are the means around their 10% and 90% points. Its count includes its share of the bonds, so a formally empty shell has one too.", "Energies are from the valence-band top, and states are counted down to −12 eV, or −17 for K 3p, Y 4d, Pa 6d and Se 4p. A shell may have gaps between its marks, so its centre is a mean and needn't be a level. Weight in a distant band can pull a mark far out, and the centre too.", "In reality the 5f states of Pa are much changed by spin–orbit coupling and by correlation, which are left out, so their figures are only a rough guide.", "The shares of the highest filled and the lowest empty state are means over any states that are degenerate with them. Those within 0.3 eV can differ, since a flatter band nearby can outweigh that state.", "The rest of the states lies in shells that aren't named, such as most elements' outer s, or in no orbital, as between the atoms. Most metals' empty p shells aren't projected on, so their neighbours' counts and shares take in part of that weight.", "The d shells of Y and Pa are wide enough to take in part of the neighbours' states, so their weight in the filled states can be too high.", "These states are calculated without spin–orbit coupling, which would split Se 4p.", "The remaining notes are on the crystal's structure and ground state.", "Few compounds of Pa have been made, so a missing competing phase is likelier than usual.", "A partly filled 5f shell has several states in r²SCAN, and a calculation can end in one that is up to 0.1 eV per atom above the lowest, with another gap and another ranking of the magnetic orders.", "r²SCAN puts the filled 5f levels of protactinium too high and the empty ones too low, so the real gap may be much wider than r²SCAN's.", "With spin–orbit coupling a gap in r²SCAN+rVV10 is usually too narrow, so it needn't be nearer the real one than the gap without.", "r²SCAN+rVV10 can choose the wrong magnetic order, or give one to a crystal that really has none."], "caution": "The crystal's structure or ground state is in some doubt; see the notes after the results.", "values": {"filled_shells": {"K 3p": {"electrons_per_atom": 6.0, "centre_eV": -14.66, "lower_mark_eV": -14.7, "upper_mark_eV": -14.5}, "Y 4d": {"electrons_per_atom": 1.7, "centre_eV": null, "lower_mark_eV": null, "upper_mark_eV": -2.6}, "Pa 6d": {"electrons_per_atom": 2.4, "centre_eV": null, "lower_mark_eV": null, "upper_mark_eV": -2.9}, "Pa 5f": {"electrons_per_atom": 1.8, "centre_eV": -1.05, "lower_mark_eV": -3.0, "upper_mark_eV": 0.0}, "Se 4p": {"electrons_per_atom": 4.7, "centre_eV": -3.08, "lower_mark_eV": -4.2, "upper_mark_eV": -2.1}}, "shares_within_0.3_eV_of_the_valence_band_top_percent": {"Pa 5f": 97, "Y 4d": 1, "Se 4p": 1}, "shares_within_0.3_eV_of_the_conduction_band_bottom_percent": {"Pa 5f": 49, "Y 4d": 30, "Pa 6d": 8, "Se 4p": 7, "the rest": 6}, "shares_of_the_highest_filled_state_percent": {"Pa 5f": 100}, "shares_of_the_lowest_empty_state_percent": {"Y 4d": 48, "Pa 6d": 29, "Se 4p": 11, "the rest": 11}, "other_spins_edge_below_the_valence_band_top_eV": 1.73, "other_spins_edge_above_the_conduction_band_bottom_eV": 0.1, "top_and_bottom_have_opposite_spins": false}, "structure": {"cell": {"a": 7.205, "b": 12.474, "c": 8.041, "beta": 107.48}, "sites": [["K", "4g", 0, 0.1675, 0], ["Y", "4h", 0, 0.3335, 0.5], ["Pa", "2c", 0, 0, 0.5], ["Se", "4i", 0.2637, 0, 0.2948], ["Se", "8j", 0.2348, 0.1664, 0.7053]], "relaxed_in": "r²SCAN+rVV10", "starting_structure": "a calculated one from the Alexandria database"}, "ground_state": {"method": "r²SCAN+rVV10", "program": "our DFT code", "energy_above_hull_meV_per_atom": 14, "magnetic_order": "ferromagnetic", "kind_of_order_is_decided_in_this_method": false}, "notes_on_the_results": {"notes": ["Part of Y 4d lies far down, among the s bands, which pull its lower mark down to −11.7 eV, and can pull its centre too, which comes out at −4.04 eV, so neither is given as a value.", "Part of Pa 6d lies far down, among the s bands, which pull its lower mark down to −13.2 eV, and can pull its centre too, which comes out at −4.88 eV, so neither is given as a value.", "The highest energy at which K 3p holds most of the states is −14.58 eV, and the next band begins 0.80 eV above that.", "The remaining notes are on the crystal's structure and ground state.", "The ground state's moments on protactinium are the spins alone, without the orbital moments that spin–orbit coupling brings. The real moments on protactinium, and their order, may be quite different, or they may vanish.", "The magnetic order is undecided, since the lowest states are too close to rank with confidence."]}, "run_times": {"this_property": ["Our DFT code, r²SCAN+rVV10 single point with density of states (11 atoms, 100 k-points, 648-point k-mesh for the density of states, spin-polarised): 2.4 min on 16 vCPUs (Intel Xeon)."]}}